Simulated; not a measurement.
{"formula": "ZnNiVO4", "space_group": "C222_1", "property": "relaxed structure and formation energy", "method": {"name": "r²SCAN+U (U = 2.4 eV on Ni and 1 eV on V)", "program": "dft", "known_error": "On oxides and halides with a U in our tests, it missed measured formation enthalpies by 0.03 eV per atom and volumes by 1% on average. Its competing phases and elements may have used any of our builds. Put on one zero, their energies agreed within 0.13 meV per atom in nine of ten, but about one magnetic run in fifty ended in another state."}, "notes": ["A learned potential took the relaxation's first steps, and DFT finished it. No distortion of lower symmetry was looked for, except any that an order of spins or orbitals brings, so the crystal may be unstable against one.", "The hull is built from a list of measured and predicted phases of these elements, in the same method. Most of those were relaxed by a learned potential and then loosely by DFT, which in a few left the potential's cell as it was.", "The energies of the metals with a U, and of O₂, F₂ and Cl₂, each have a shift that is fitted to measured formation enthalpies.", "A label such as Zn1 counts that element's sites, in the structure's order.", "The formation energy is relative to hcp Zn, Ni's fitted energy, V's fitted energy and O₂'s fitted energy.", "Our list of phases has no other structure of this formula, so none was compared.", "Its gap is called direct or indirect in the zone of the magnetic cell, which is twice as large as the crystal's primitive cell and folds its bands.", "In our tests on oxides, the gap in r²SCAN with a U missed measured ones by 0.5 eV on average, and was about as often too wide as too narrow.", "r²SCAN+U can choose the wrong magnetic order, or give one to a crystal that really has none."], "caution": "Some of these results are doubtful; see the notes after them.", "values": {"formation_energy_eV_per_atom": -1.927, "energy_above_hull_meV_per_atom": 0, "band_gap_eV": 1.33, "gap_is_direct": false, "least_direct_gap_eV": 1.35, "density_g_per_cm3": 5.47, "volume_Å3_per_atom": 10.37, "magnetic_order": "antiferromagnetic", "kind_of_order_is_decided_in_this_method": true, "net_moment_μB_per_formula_unit": 0.0, "dimensions_of_bonding": 3, "is_polar": false, "nearest_neighbours_Å": {"V–O": 1.84, "Zn–O": 1.94, "Ni–O": 2.04}, "neighbours": {"Zn1 and Zn2": "4 O at 1.94 to 1.97 Å [ZnO₄ tetrahedron, angles 106 to 115°]", "Ni": "6 O at 2.04 to 2.11 Å [NiO₆ octahedron, angles 81 to 99°]", "V": "6 O at 1.84 to 2.03 Å [VO₆ octahedron, uneven bonds, angles 81 to 97°]", "O1 and O3": "2 V at 1.93 to 2.03 Å, 1 Zn at 1.95 to 1.97 Å and 1 Ni at 2.08 to 2.09 Å", "O2 and O4": "1 V at 1.84 to 1.91 Å, 1 Zn at 1.94 to 1.96 Å and 2 Ni at 2.04 to 2.11 Å"}, "shortest_distances_of_other_pairs_Å": {"Ni–V": 2.9, "Ni–Ni": 2.94, "V–V": 3.0, "Zn–V": 3.39, "Zn–Ni": 3.4, "Zn–Zn": 3.61}, "lowest_mixture_of_other_formulas": [{"formula": "Zn2NiV3O8", "space_group": "C2/m", "share_of_atoms": 0.4, "formation_energy_eV_per_atom": -2.132, "structure_is_by_analogy": true}, {"formula": "Ni3V2O8", "space_group": "Cmce", "share_of_atoms": 0.371, "formation_energy_eV_per_atom": -1.895, "structure_is_from": "the Materials Project"}, {"formula": "ZnO", "space_group": "P6_3mc", "share_of_atoms": 0.171, "formation_energy_eV_per_atom": -1.71, "structure_is_from": "the Materials Project"}, {"formula": "NiO", "space_group": "Fm-3m", "share_of_atoms": 0.057, "formation_energy_eV_per_atom": -1.234, "structure_is_from": "the Materials Project"}], "energy_above_that_mixture_meV_per_atom": -7}, "structure": {"cell": {"a": 8.218, "b": 8.427, "c": 8.386}, "sites": [["Zn", "4a", 0.2495, 0, 0], ["Zn", "4b", 0, 0.2509, 0.25], ["Ni", "8c", 0.1263, 0.1264, 0.626], ["V", "8c", 0.1287, 0.3704, 0.8773], ["O", "8c", 0.1083, 0.3722, 0.6398], ["O", "8c", 0.122, 0.1441, 0.8691], ["O", "8c", 0.121, 0.3893, 0.1067], ["O", "8c", 0.1475, 0.1172, 0.3753]], "relaxed_in": "r²SCAN+U (U = 2.4 eV on Ni and 1 eV on V)", "before_relaxation": {"source": "a guess, made by putting other elements into another crystal's structure, and relaxing or resizing it with learned potentials", "space_group": "C222_1", "cell": {"a": 8.21, "b": 8.39, "c": 8.387}, "sites": [["Zn", "4a", 0.2482, 0, 0], ["Zn", "4b", 0, 0.2498, 0.25], ["Ni", "8c", 0.1266, 0.1273, 0.625], ["V", "8c", 0.1284, 0.3705, 0.877], ["O", "8c", 0.1091, 0.3717, 0.64], ["O", "8c", 0.1217, 0.1428, 0.866], ["O", "8c", 0.1224, 0.3882, 0.1069], ["O", "8c", 0.146, 0.1157, 0.3772]]}}, "notes_on_the_results": {"notes": ["Through its 4 O, each Zn shares corners with 6 Ni and 6 V. Through its 6 O, Ni shares edges with 2 Ni and 4 V, and corners with 6 Zn. Through its 6 O, V shares edges with 4 Ni and 2 V, and corners with 6 Zn.", "The relaxed crystal is itself among the listed phases, one built by analogy with a form of ZnNiGeO₄.", "Occupations of the d shells' natural orbitals, out of 1 for each spin, with U = 2.4 eV on Ni and 1 eV on V: Ni, majority 1.00 × 3, 0.99 × 2 and minority 1.00, 0.99 × 2, 0.16, 0.15; V, majority 0.98, 0.37, 0.31, 0.22, 0.21 and minority 0.31, 0.29, 0.17 × 2, 0.12.", "The electrons with a U may settle in several states, and this is the lowest that a search found in this cell."]}, "run_times": {"relaxation_and_ground_state": ["The learned potential PET-OMat, first guess at the structure, which DFT may not use (28 atoms): 16 s on 4 vCPUs (AMD EPYC).", "r²SCAN+U single point, 5 runs (28 atoms, 32 k-points): from 18 s (light settings) to 49 s (spin-polarised) on 4 vCPUs (AMD EPYC), summing to 2.8 min.", "r²SCAN+U single point, 56 runs (spin-polarised): from 12 s (28 atoms, 32 k-points, light settings) to 1.9 min (56 atoms, 96 k-points) on 16 vCPUs (AMD EPYC), summing to 21 min.", "r²SCAN+U search for the lowest filling of the orbitals, 2 runs (spin-polarised, light settings): 62 s (56 atoms, 4 k-points) and 3.0 min (28 atoms, 8 k-points) on 4 vCPUs (AMD EPYC).", "r²SCAN+U relaxation, 6 runs (spin-polarised): from 42 s (28 atoms, 32 k-points, 9 steps) to 2.6 min (56 atoms, 96 k-points, 7 steps) on 16 vCPUs (AMD EPYC), summing to 7.3 min.", "r²SCAN+U single point with band energies, 2 runs (56 atoms, 96 k-points, spin-polarised): 80 s (bands at 8 k-points) and 2.1 min (bands at 42 k-points) on 16 vCPUs (AMD EPYC).", "Together these used 9.0 vCPU-hours."]}}